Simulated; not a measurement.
{"formula": "RuIn4", "space_group": "Im-3m", "property": "optical response and colour of a metal", "method": {"name": "r²SCAN", "program": "dft", "known_error": "In our tests on 21 metals, its reflectance near 633 nm missed the measured one by 4 percentage points in the median, but by 19 to 28 in copper, TiN and AuAl₂, and in an earlier test by 38 in VN."}, "notes": ["The spectrum is that of independent particles, without local fields or spin–orbit coupling. The free electrons' damping isn't calculated, but taken as 0.1 eV. The transitions between bands are smeared by 0.1 eV, and their lifetimes, which would smooth peaks and dips, are left out.", "A reflectance is a flat surface's at normal incidence, and the colour is that of its mirror reflection in daylight. They and ε are means over polarisations. The film is free-standing and has that mean ε, and the sunlight is AM1.5G. The sphere is far smaller than the wavelength, and a value for a range is a mean over photon energy.", "The lowest plasmon is taken as the first energy at which ε₁ rises through zero with an ε₂ under 2, or under 5 if that zero is sharp. The strongest peak of energy loss can lie far higher."], "values": {"unscreened_plasma_energy_of_free_electrons_eV": 4.58, "lowest_plasmon_eV": 1.27, "interband_onset_eV": null, "width_of_clear_window_above_plasmon_eV": 0.0, "reflectance_percent": {"450 nm": 56, "550 nm": 56, "633 nm": 50, "650 nm": 48}, "permittivity_at_633_nm": {"ε1": 24, "ε2": 18}, "interband_ε2": {"0.5 eV": 43, "0.75 eV": 11, "1 eV": 3.5, "1.25 eV": 2.0, "1.5 eV": 2.2, "2 eV": 21, "3 eV": 14, "5 eV": 6.4}, "colour_CIELAB": {"L*": 79, "a*": -4, "b*": 0, "C*": 4}, "sunlight_absorbed_by_an_opaque_piece_percent": 47, "daylight_through_a_10_nm_film_percent": 15, "absorption_of_a_small_sphere_in_water_um2_per_um3": {"400 to 700 nm": 11, "700 to 1350 nm": 9.4}, "mean_interband_ε2_from_800_to_2500_nm": 8.9}, "structure": {"cell": {"a": 6.217}, "sites": [["Ru", "2a", 0, 0, 0], ["In", "8c", 0.25, 0.25, 0.25]], "relaxed_in": "r²SCAN", "starting_structure": "a calculated one from the Alexandria database"}, "ground_state": {"method": "r²SCAN", "program": "dft", "energy_above_hull_meV_per_atom": 71, "magnetic_order": "none"}, "notes_on_the_results": {"notes": ["With the transitions between bands, the lowest plasmon lies at 1.27 eV, where the mean ε₁ rises through zero and ε₂, with the free electrons' part, is 3.0. With such a loss a zero counts only if its width is under a fifth of its energy, and this one's width is 0.15 eV, which depends on the assumed damping.", "Up to 8 eV, the mean ε₂ of the transitions between bands has local peaks of 30 at 2.2 eV and 14 at 4.5 eV. It is already over 1 at 0.3 eV, the lowest energy that is looked at, so no onset is given. It is over 1 at the plasmon, so no clear window, in which it would stay under 1, opens there.", "Between 0.5 and 5 eV, a small sphere of it in water absorbs with its most prominent peak at 1.20 eV, where its cross-section for each volume is 38 μm² per μm³ and ε is −3.0 + 3.3i. By 5 eV that cross-section has risen further, to 75. The sphere's plasmon needs ε₁ near −3.5 and a small ε₂."]}, "run_times": {"this_property": ["r²SCAN single point with independent-particle optics (5 atoms, 8×8×8 k-mesh, 76 bands, k·p interpolation between the k-points): 29 s on 4 vCPUs (Intel Xeon)."]}}